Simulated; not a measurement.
{"formula": "Co2FeF6", "space_group": "C2/m", "property": "magnetic ground state among collinear orders", "method": {"name": "r²SCAN+U (U = 2.3 eV on Co and 2.5 eV on Fe)", "program": "dft", "known_error": "On oxides and halides with a U in our tests, it told rightly whether a magnet has a net moment or is an antiferromagnet in 158 of 184, missed measured ordered moments by 0.3 μB on average, and gave an order to 10 of 11 that really have none. Its competing phases and elements may have used any of our builds. Put on one zero, their energies agreed within 0.13 meV per atom in nine of ten, but about one magnetic run in fifty ended in another state."}, "notes": ["The moments are spins alone, and a site's is that within a sphere whose radius is about 0.4 of its atom's shortest bond.", "A label such as F2 counts that element's sites, in the structure's order.", "In our tests on five chlorides and bromides, the gap in r²SCAN with a U was up to 1.5 eV too narrow. We have tested no fluoride, whose gap may be several eV too narrow.", "With a U, an order of the d orbitals can distort a crystal far more than it really does."], "caution": "Some of these results are doubtful; see the notes after them.", "structure": {"cell": {"a": 5.183, "b": 9.129, "c": 4.455, "beta": 90.89}, "sites": [["Co", "4g", 0, 0.3331, 0], ["Fe", "2c", 0, 0, 0.5], ["F", "4i", 0.3282, 0, 0.7591], ["F", "8j", 0.1704, 0.1679, 0.239]], "relaxed_in": "r²SCAN+U (U = 2.3 eV on Co and 2.5 eV on Fe)", "starting_structure": "a calculated one from the Alexandria database"}, "values": {"magnetic_order": "ferrimagnetic", "kind_of_order_is_decided_in_this_method": true, "net_moment_μB_per_formula_unit": 2.0, "magnetisation_T": 0.22, "site_moments_μB": {"Co": 2.63, "Fe": -3.48, "F2": 0.04}, "list_of_orders": [{"order": "the ground state's order (spins opposed in none of the Co–Co pairs at 3.01 Å, none at 3.05 Å and all of the Co–Fe pairs at 3.72 Å)", "energy_meV_per_magnetic_atom": -18.8}, {"order": "spins opposed in half of the Co–Co pairs at 3.01 Å, none at 3.05 Å and all of the Co–Fe pairs at 3.72 Å", "energy_meV_per_magnetic_atom": -10.2}, {"order": "spins opposed in none of the Co–Co pairs at 3.01 Å, none at 3.05 Å and half of the Co–Fe pairs at 3.72 Å", "energy_meV_per_magnetic_atom": -9.9}, {"order": "spins opposed in all of the Co–Co pairs at 3.01 Å, none at 3.05 Å and all of the Co–Fe pairs at 3.72 Å", "energy_meV_per_magnetic_atom": -9.1}, {"order": "parallel spins", "energy_meV_per_magnetic_atom": 0}]}, "ground_state": {"method": "r²SCAN+U", "program": "dft", "energy_above_hull_meV_per_atom": 31}, "notes_on_the_results": {"notes": ["By their coarse meshes of k-points, the list's energies can be several meV off.", "The crystal's relaxation began in space group P-31m with 9 atoms in the primitive cell, and didn't keep that symmetry.", "Another structure of this formula, one built by analogy with a form of Ag₂FeF₆, in space group P4_2/mnm, lies 29 meV per atom below the crystal.", "Spins are parallel out to 3.05 Å, and opposed in all of the Co–Fe pairs at 3.72 Å and in all at 3.77 Å.", "This is the lowest state found from 14 collinear starts. The list's distances and energies, per Co or Fe atom, are from rougher runs with fewer k-points, on the structure relaxed from parallel spins. With the two compared states relaxed and with the full k-points, this state lies 19.1 meV per Co or Fe atom below parallel spins. The list leaves out further states, from −9.7 up.", "The electrons with a U may settle in several states, and this is the lowest that a search found in this cell. The orbitals with a U have less symmetry than the starting structure, and the atoms were free to follow. A run that starts from free atoms' orbitals, with high parallel spins, ends instead in a metal. That lies 134 meV per atom above the lowest state that a search of the orbitals finds, with both on a starting guess that a learned potential had relaxed and DFT hadn't."]}}